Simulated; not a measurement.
{"formula": "Fr2LiAmBr6", "space_group": "Fm-3m", "property": "refractive index and optical absorption", "method": {"name": "r²SCAN+rVV10 by independent particles, moved to HSE06's gap, without excitons, local fields, phonons or spin–orbit coupling", "program": "dft", "known_error": "We have no test on magnets, and in our tests on 54 other crystals with direct gaps over 1.2 eV, it missed the refractive index measured below the gap by 3% on average."}, "notes": ["Spin–orbit coupling, which is left out, splits a partly filled f shell, and may change the gap and this spectrum markedly.", "The onsets share the error of HSE06's gap. We have no test on such magnets, and in our tests on four magnetic dioxides of actinides HSE06 missed the measured gap by 0.3 eV on average.", "The remaining notes are on the crystal's structure and ground state.", "Nearly all the compounds of Am and Fr from which the hull is built are copies of like elements' compounds, so a missing competing phase is likelier than usual.", "A partly filled 5f shell has several states in r²SCAN, and a calculation can end in one that is up to 0.1 eV per atom above the lowest, with another gap and another ranking of the magnetic orders. In our tests against measurement, r²SCAN bound trivalent americium too weakly, by about 0.8 eV for each Am atom, and tetravalent by 0.4. So it can make americium divalent where it really isn't.", "The ground state's moments on americium are the spins alone, without the orbital moments that spin–orbit coupling brings. In trivalent americium, the usual kind, the orbital moment cancels the spin, so americium may really have no moment.", "r²SCAN puts the filled 5f levels of americium too high and the empty ones too low, so the real gap may be much wider than r²SCAN's, as it was by 1.5 to 2 eV in our tests of three dioxides.", "r²SCAN+rVV10 can choose the wrong magnetic order, or give one to a crystal that really has none."], "caution": "Some of these results are doubtful; see the notes after them.", "values": {"refractive_index_at_long_wavelengths": 1.8, "electronic_permittivity": 3.22, "refractive_index_at_589_nm": 1.85, "abbe_number": null, "onset_of_direct_absorption_at_1_per_μm_eV": 2.51, "onset_above_band_gap_eV": 0.1, "onset_of_direct_absorption_at_10_per_μm_eV": 6.09, "direct_absorption_at_589_nm_per_μm": 0, "efficiency_of_an_ideal_solar_cell_0.5_μm_thick_by_direct_absorption_percent": 8.0}, "structure": {"cell": {"a": 11.124}, "sites": [["Fr", "8c", 0.25, 0.25, 0.25], ["Li", "4a", 0, 0, 0], ["Am", "4b", 0.5, 0.5, 0.5], ["Br", "24e", 0.2444, 0, 0]], "relaxed_in": "r²SCAN+rVV10", "starting_structure": "a guess, made by putting other elements into another crystal's structure, with its cell estimated from like compounds, by learned potentials and a fit to DFT's volumes"}, "ground_state": {"method": "r²SCAN+rVV10", "program": "dft", "energy_above_hull_meV_per_atom": 0, "magnetic_order": "ferromagnetic", "kind_of_order_is_decided_in_this_method": false}, "notes_on_the_results": {"notes": ["Every transition is moved up by 1.99 eV, which makes the least direct gap 2.47 eV, as in HSE06. The band gap in HSE06 is 2.41 eV, and without phonons nothing is absorbed between the two.", "The transition across r²SCAN+rVV10's least direct gap, at L, is forbidden or nearly so: its Kane energy 2|p|²/m is under 0.01 eV. No transition at that point up to 3.0 eV higher has a mean Kane energy of 1 eV.", "The polarisations' onsets lie close together: their spread, from where one reaches 1 per μm to where all do, is 0.07 eV.", "Up to 9 eV, the mean ε₂, smoothed by 0.1 eV, has peaks of 0.73 at 2.7 eV, 0.35 at 4.2 eV, 1.6 at 7.0 eV and 3.6 at 8.4 eV.", "The mean index rises by 0.1460 from 656 to 486 nm, for an Abbe number of 5.8, which doesn't count, since the crystal absorbs at or near those wavelengths.", "Sunlight (AM1.5G) offers 7.3 mA/cm² above the band gap of 2.41 eV, of which a film 500 nm thick on a mirror, with no reflection at its front, absorbs 4.1 by direct transitions. With only the radiative loss of a perfect absorber with that gap, a film's efficiency would be 8.0%. That is as uncertain as the absorption near the edge.", "The shift exceeds the gap that it corrects, so the strength of the absorption near the edge is uncertain. Where that absorption is strong, the index is uncertain too, even at long wavelengths. In a magnet one shift for all transitions is crude, and those within an ion's own shell, which colour many such crystals, are missing. Its magnetic order, with its orbitals, has less symmetry than the given structure, and so adds to any difference between polarisations. Domains, or warmth, would average that part out. With Am, spin–orbit coupling could lower the edge by anything from almost nothing to about 1.2 eV, and no value from this spectrum is corrected for that. If p, d or f levels of Am form a band edge, spin–orbit coupling mixes them, which can brighten a weak or forbidden transition, though not one that parity forbids. r²SCAN+rVV10 misplaces the f levels of Am, so the transitions from or to them are unreliable.", "The order of its spins splits polarisations that the given structure makes alike, so the spread of the onsets is unsure, and the birefringence may owe something to that order.", "The remaining notes are on the crystal's structure and ground state.", "A distortion to a lower symmetry strains the crystal by up to 0.9% and shifts atoms by up to 0.02 Å, which is averaged out in the structure that is given."]}, "run_times": {"this_property": ["HSE06 single point with band energies, 2 runs (10 atoms, 3×3×3 k-mesh, bands at 3 k-points, spin-polarised): 2.8 to 3.7 min each on 32 vCPUs (Intel Xeon).", "PBEsol+U single point, 2 runs (10 atoms, 2×2×2 k-mesh, spin-polarised): 17 to 21 s each on 4 vCPUs (Intel Xeon).", "PBEsol+U search for the lowest filling of the orbitals (10 atoms, 2×2×2 k-mesh, spin-polarised, light settings): 63 s on 4 vCPUs (Intel Xeon).", "r²SCAN+rVV10 single point with independent-particle optics, 2 runs (10 atoms, 5×5×5 k-mesh, spin-polarised): 54 s (1 k-point for the optics, 26 empty bands) and 2.1 min (72 empty bands, k·p interpolation between the k-points) on 16 vCPUs.", "Together these used 4.4 vCPU-hours."]}}